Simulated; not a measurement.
{"formula": "Mg2AuZn3", "space_group": "Fmmm", "property": "electric field gradients and quadrupole couplings", "method": {"name": "r²SCAN", "program": "dft", "known_error": "These runs use's own PAW data, which differ from the ground state's."}, "notes": ["The gradients are for atoms at rest. Vzz is the tensor's principal value of largest size. A coupling is the size of eQVzz/h, for the isotope's tabulated quadrupole moment Q (Stone, IAEA, INDC(NDS)-0833, 2021). A site's number counts its element's sites in the structure's order.", "Spin–orbit coupling is left out, which can move the gradients at and beside Au. In our tests it moved some heavy elements' by next to nothing, and Bi's in Bi₂Se₃ by over half."], "caution": "Some of these results are doubtful; see the notes after them.", "structure": {"cell": {"a": 5.993, "b": 8.798, "c": 15.241}, "sites": [["Mg", "8f", 0.25, 0.25, 0.25], ["Mg", "8g", 0.2481, 0, 0], ["Au", "8i", 0, 0, 0.1662], ["Zn", "8i", 0, 0, 0.3357], ["Zn", "16m", 0, 0.2461, 0.4182]], "relaxed_in": "r²SCAN", "starting_structure": "a calculated one from the Alexandria database"}, "values": {"sites": {"Mg1": {"Vzz_1e21_V_per_m2": 0.39, "asymmetry": 0.24, "isotope": "25Mg", "quadrupole_coupling_size_MHz": 1.88, "highest_NQR_line_MHz": 0.559}, "Mg2": {"Vzz_1e21_V_per_m2": 0.31, "asymmetry": 0.01, "isotope": "25Mg", "quadrupole_coupling_size_MHz": 1.5, "highest_NQR_line_MHz": 0.45}, "Au": {"Vzz_1e21_V_per_m2": 21.8, "asymmetry": 0.12, "Vzz_axis": "along a", "isotope": "197Au", "quadrupole_coupling_size_MHz": 289, "highest_NQR_line_MHz": 145}, "Zn1": {"Vzz_1e21_V_per_m2": 5.95, "asymmetry": 0.27, "isotope": "67Zn", "quadrupole_coupling_size_MHz": 17.6, "highest_NQR_line_MHz": 5.2}, "Zn2": {"Vzz_1e21_V_per_m2": 6.73, "asymmetry": 0.27, "isotope": "67Zn", "quadrupole_coupling_size_MHz": 19.8, "highest_NQR_line_MHz": 5.87}}}, "ground_state": {"method": "r²SCAN", "program": "dft", "energy_above_hull_meV_per_atom": 39, "magnetic_order": "none"}, "notes_on_the_results": {"notes": ["By Löwdin's projections in the DFT code, Au's d orbitals hold 9.80 electrons, and dxy + dx²−y² − (dxz + dyz)/2 − dz² is −0.03, with z along the axis of Vzz. These counts move charge from anions to cations, so they compare only between sites with like neighbours, and to about 0.03 electron. A positive imbalance makes Vzz more positive, but uneven p orbitals, which aren't counted, often outweigh it.", "The gradient at Au is less sure than the known error says. Those of linear gold(I) were 11 to 38% too small, and those of square-planar gold(III) up to 1.9 mm/s off, most of all where the measured one is near zero.", "At Mg1, Mg2, Zn1 and Zn2, a coarser mesh of k-points may change the gradient by up to a quarter, or by 0.04 × 10²¹ V/m² where it is small.", "The remaining notes are on the crystal's structure and ground state.", "The crystal lies 39 meV per atom above another structure of this formula, one built by analogy with a form of Mg₂RhZn₃, in space group R-3m."]}, "run_times": {"this_property": ["r²SCAN single point with electric field gradients (12 atoms, 1,008 k-points): 41 s on 4 vCPUs (Intel Xeon).", "r²SCAN single point with electric field gradients on a coarser k-mesh as a check (12 atoms, 504 k-points): 24 s on 4 vCPUs (Intel Xeon).", "r²SCAN single point (12 atoms, 504 k-points): 20 s on 16 vCPUs (Intel Xeon).", "Together these used 9.7 vCPU-minutes."]}}